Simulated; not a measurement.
{"title": "The residual resistivity of IrAl (CsCl type) with W on sites of Ir, 6.1 for each 100 of all its sites, which is 12% of its Ir sites", "composition, at.%": {"Ir": 43.9, "Al": 50.0, "W": 6.1}, "the perfect crystal": "IrAl (CsCl type), Pm-3m (221)", "series": ["The residual resistivity of IrAl (CsCl type) with W on sites of Ir", "The residual resistivity of IrAl (CsCl type) with defects, about 6 for each 100 of all the crystal's sites", "The residual resistivity of aluminides with W on sites of the other element, about 6 for each 100 of all the crystal's sites"], "method": "The Kubo–Greenwood formula, summed by our own script on the levels and velocities of plane-wave PAW DFT in VASP 6.6.1, in r²SCAN, PBEsol and LDA, all on structures that PBEsol relaxed at 400 eV on 2×2×2 k-points. Each method has one self-consistent run on each cell, on 8 other inequivalent k-points, at 400 eV, with a Gaussian smearing of 0.1 eV and the PBE PAW datasets Al, W and Ir. The runs have no spin, and no moments were tried. A periodic cell conducts perfectly by itself, so each one's conductivity, as a mean over directions, was summed with an added scattering rate η of 0.1 to 0.5 eV (a Lorentzian's half width), and fitted to 1/(ρ + aη) + cη. The result is the cells' mean ρ, and the extrapolation is our own. The atoms are at rest, so it leaves out phonons, as well as grain boundaries, surfaces, spin–orbit coupling and localisation beyond the cell.", "structures found by": "Three supercells of different shapes each had 106 Ir and 106 Al sites. In each, 13 random Ir atoms were replaced by W. Each cell was shaken and relaxed on the learned potential PET-MAD, and PBEsol then relaxed its atoms and its cell. The disorder is frozen in, and wasn't annealed. We didn't calculate whether the crystal would hold so much, or would hold it in this form, so a real film may instead have other defects, clusters or a second phase.", "our tests": "We compared about 680 of our results with about 3 defects for each 100 sites, in PBEsol, with the dilute limit by another method and program, which they needn't match exactly. In hosts with ample carriers, about 530 defects with no spin gave a median of 0.99 times that limit, with four fifths between 0.78 and 1.22 times, and all between 0.3 and 2.5. Another 70 weak scatterers, whose limit is under 5 µΩ·cm, gave 0.8 to 2.3 times, and 34 that were run with spin 0.2 to 1.9. In semimetals and other hosts with few carriers, 46 gave 0.1 to 3.3 times. That leaves out the cases that we call unresolved and ten whose guests lay in another place, and no larger amount was compared. The functionals share these errors, so their spread is no bound on them.", "lab check": "This method narrowly passed its lab check on crystals. r²SCAN (or PBEsol, for three with moments) was off by a factor of 1.32 on average, where our limit for passing is 1.35, against the measured residual resistivities of 21 crystals with 2 to 26% of vacancies or solutes. It gave 0.6 to 1.3 times the measured value, but 3.5 times for one nitride whose perfect crystal is unstable. It put in the right order all ten pairs that differ only in amount, and whose measured values differ by over 20%. None had interstitials or exchanged atoms, and none was of NiAl, TiN, Ru, Mo, Rh or Ir.", "doubts": ["Spin–orbit coupling, which these values lack, raised the resistivity of a lone defect of their sort by 17% in our other runs."], "results": {"r²SCAN": {"the residual resistivity, in µΩ·cm": 79.7, "the same from each cell alone, µΩ·cm": [92.0, 65.9, 81.2], "the same from η of 0.2 to 0.6 eV, µΩ·cm": 87.8, "the same for the perfect crystal, which should give zero, µΩ·cm": 1.2, "states at the Fermi level, per eV and atom": 0.23, "the perfect crystal's states there": 0.18}, "PBEsol": {"the residual resistivity, in µΩ·cm": 82.4, "the same from each cell alone, µΩ·cm": [93.2, 74.3, 79.5], "the same from η of 0.2 to 0.6 eV, µΩ·cm": 91.2, "the same for the perfect crystal, which should give zero, µΩ·cm": 2.0, "states at the Fermi level, per eV and atom": 0.25, "the perfect crystal's states there": 0.19}, "LDA": {"the residual resistivity, in µΩ·cm": 81.7, "the same from each cell alone, µΩ·cm": [92.3, 75.0, 77.6], "the same from η of 0.2 to 0.6 eV, µΩ·cm": 90.8, "the same for the perfect crystal, which should give zero, µΩ·cm": 2.2, "states at the Fermi level, per eV and atom": 0.25, "the perfect crystal's states there": 0.19}}, "the methods' range, as % of their mean": 3, "the resistivity over the number of defects for each 100 of all the sites, µΩ·cm": {"r²SCAN": 13, "PBEsol": 13, "LDA": 13}, "the relaxed cells, in PBEsol": {"density, g/cm³": 13.3, "the perfect crystal's density, g/cm³": 13.6, "swelling over the perfect crystal with as many sites, % by volume (unsure by 0.5 points or more)": 1.5, "the largest principal strain of any cell against the perfect crystal, at equal volumes, % (unsure by up to 2 points)": 0.4, "rms move of the atoms from their sites, Å": 0.07, "shortest and typical distance from an atom of the first element to the nearest of the second, Å": {"W–W": [2.47, 3.16], "W–Ir": [2.97, 3.01], "W–Al": [2.51, 2.59], "Ir–Ir": [2.92, 2.97], "Ir–Al": [2.45, 2.57], "Al–Al": [2.77, 2.97]}}, "the first cell": {"vectors, Å": [[-0.003, -11.98, 6.025], [3.008, -5.99, -12.05], [15.044, 2.998, 3.011]], "atoms, Å": [["Al", 4.51, -10.46, -7.52], ["Al", 4.5, -16.47, -4.54], ["Al", 4.51, -13.46, -4.52], ["Al", 4.49, -13.48, -1.52], ["Al", 4.52, -10.47, -4.53], ["Al", 4.52, -10.47, -1.53], ["Al", 4.52, -10.48, 1.52], ["Al", 4.5, -10.51, 4.5], ["Al", 4.51, -7.46, -7.53], ["Al", 4.51, -7.46, -4.52], ["Al", 4.64, -7.48, -1.61], ["Al", 4.62, -7.48, 1.62], ["Al", 4.51, -7.47, 4.51], ["Al", 4.4, -4.49, -7.65], ["Al", 4.4, -4.5, -4.41], ["Al", 4.52, -4.51, -1.5], ["Al", 4.52, -4.51, 1.52], ["Al", 7.52, -10.47, -7.52], ["Al", 4.5, -13.49, 1.51], ["Al", 4.5, -1.52, -1.49], ["Al", 4.49, -1.51, 1.51], ["Al", 7.51, -16.45, -4.51], ["Al", 7.51, -13.47, -4.53], ["Al", 7.52, -13.49, -1.53], ["Al", 7.52, -10.49, -4.54], ["Al", 7.53, -10.49, -1.51], ["Al", 7.52, -10.51, 1.48], ["Al", 7.52, -10.51, 4.56], ["Al", 7.52, -7.46, -7.54], ["Al", 7.55, -7.45, -4.52], ["Al", 7.54, -7.49, -1.5], ["Al", 7.53, -7.5, 1.5], ["Al", 7.53, -7.49, 4.53], ["Al", 10.52, -13.48, -4.54], ["Al", 7.62, -4.48, -7.65], ["Al", 7.64, -4.46, -4.42], ["Al", 7.53, -4.47, -1.48], ["Al", 7.53, -4.49, 1.52], ["Al", 10.53, -10.47, -7.53], ["Al", 7.42, -13.49, 1.41], ["Al", 7.41, -1.51, -1.39], ["Al", 7.53, -1.5, 1.52], ["Al", 10.53, -7.48, -7.52], ["Al", 10.53, -16.46, -4.52], ["Al", 10.53, -13.47, -1.52], ["Al", 10.52, -10.48, -4.52], ["Al", 10.52, -10.49, -1.53], ["Al", 10.53, -10.5, 1.5], ["Al", 10.54, -10.49, 4.51], ["Al", 10.53, -7.47, -4.52], ["Al", 10.53, -7.49, -1.51], ["Al", 10.52, -7.51, 1.52], ["Al", 10.52, -7.51, 4.5], ["Al", 13.55, -13.47, -4.52], ["Al", 10.53, -4.48, -7.54], ["Al", 10.55, -4.46, -4.52], ["Al", 10.55, -4.47, -1.48], ["Al", 10.53, -4.5, 1.52], ["Al", 10.52, -4.5, 4.52], ["Al", 10.63, -1.48, -4.63], ["Al", 10.65, -1.49, -1.38], ["Al", 10.53, -1.49, 1.54], ["Al", 13.54, -7.48, -7.54], ["Al", 10.54, 1.5, 1.52], ["Al", 13.55, -13.47, -1.53], ["Al", 13.54, -10.49, -4.53], ["Al", 13.55, -10.47, -1.54], ["Al", 13.55, -10.47, 1.5], ["Al", 13.55, -10.48, 4.51], ["Al", 13.53, -7.48, -4.53], ["Al", 13.53, -7.5, -1.53], ["Al", 13.54, -7.49, 1.51], ["Al", 13.5, -7.51, 4.5], ["Al", 13.52, -7.5, 7.55], ["Al", 13.55, -4.5, -7.54], ["Al", 13.55, -4.48, -4.52], ["Al", 13.53, -4.49, -1.52], ["Al", 13.54, -4.52, 1.54], ["Al", 13.53, -4.5, 4.51], ["Al", 16.52, -10.48, -4.51], ["Al", 13.56, -1.5, -4.52], ["Al", 13.55, -1.49, -1.52], ["Al", 13.54, -1.49, 1.53], ["Al", 13.54, -1.49, 4.52], ["Al", 13.56, 1.51, 1.49], ["Al", 16.53, -4.5, -7.52], ["Al", 16.54, -13.45, -1.53], ["Al", 16.53, -10.47, -1.54], ["Al", 16.55, -10.47, 1.51], ["Al", 1.5, -13.49, 1.5], ["Al", 16.54, -7.46, -4.52], ["Al", 16.54, -7.48, -1.52], ["Al", 1.49, -10.47, -1.53], ["Al", 1.53, -10.48, 1.52], ["Al", 1.51, -10.52, 4.53], ["Al", 16.54, -4.48, -4.52], ["Al", 16.54, -4.49, -1.52], ["Al", 1.36, -7.51, -1.59], ["Al", 1.39, -7.48, 1.62], ["Al", 4.52, -13.46, -7.54], ["Al", 16.53, -1.49, -4.51], ["Al", 1.49, -4.49, -4.53], ["Al", 1.48, -4.51, -1.5], ["Al", 1.48, -4.5, 1.53], ["Al", 1.49, -1.49, -1.5], ["Al", 4.53, -7.49, -10.55], ["W", 3.02, -8.73, -0.02], ["W", 3.01, -6.25, 0.0], ["W", 6.02, -14.97, -6.03], ["W", 6.07, -9.01, 3.04], ["W", 6.03, -5.74, -6.02], ["W", 5.99, -3.24, -6.05], ["W", 9.02, -11.98, -3.03], ["W", 9.02, -12.22, 3.03], ["W", 9.06, -2.74, -2.97], ["W", 15.05, -14.98, -3.01], ["W", 15.06, -8.99, 3.01], ["W", 15.0, -6.02, 6.06], ["W", 15.05, 0.01, 3.03], ["Ir", 18.01, -8.95, -5.98], ["Ir", 3.01, -6.0, -12.02], ["Ir", 3.01, -14.94, -6.02], ["Ir", 2.95, -14.95, -3.02], ["Ir", 2.99, -11.94, -6.02], ["Ir", 2.99, -11.98, -3.04], ["Ir", 3.04, -11.93, -0.01], ["Ir", 3.01, -12.04, 3.01], ["Ir", 3.0, -8.96, -8.99], ["Ir", 3.0, -8.97, -6.01], ["Ir", 3.0, -8.99, -3.03], ["Ir", 3.0, -9.0, 2.99], ["Ir", 2.98, -5.98, -9.05], ["Ir", 2.99, -6.01, -6.02], ["Ir", 2.97, -6.0, -3.0], ["Ir", 3.0, -5.93, 3.01], ["Ir", 3.0, -3.0, -6.02], ["Ir", 2.98, -3.0, -2.99], ["Ir", 3.04, -3.06, 0.01], ["Ir", 3.03, -0.03, 0.0], ["Ir", 5.98, -14.96, -3.0], ["Ir", 6.0, -11.93, -6.05], ["Ir", 5.97, -11.96, -3.02], ["Ir", 6.0, -12.02, -0.03], ["Ir", 6.0, -12.01, 3.03], ["Ir", 6.02, -8.97, -9.02], ["Ir", 6.02, -8.92, -6.03], ["Ir", 6.04, -8.98, -3.06], ["Ir", 6.03, -9.01, -0.04], ["Ir", 6.02, -9.0, 6.03], ["Ir", 6.01, -6.01, -9.05], ["Ir", 6.06, -5.99, -3.02], ["Ir", 6.05, -5.97, 0.0], ["Ir", 6.05, -5.94, 3.03], ["Ir", 6.0, -3.02, -2.99], ["Ir", 6.02, -3.01, 0.05], ["Ir", 6.02, -2.98, 3.02], ["Ir", 6.01, -0.02, 0.05], ["Ir", 9.05, -14.98, -3.03], ["Ir", 9.03, -11.95, -6.06], ["Ir", 9.03, -11.96, 0.02], ["Ir", 9.03, -8.96, -6.03], ["Ir", 9.03, -8.93, -3.03], ["Ir", 9.04, -8.97, -0.01], ["Ir", 9.04, -9.03, 3.02], ["Ir", 9.04, -8.98, 6.03], ["Ir", 9.04, -6.01, -9.06], ["Ir", 9.05, -5.99, -6.03], ["Ir", 9.07, -5.94, -2.98], ["Ir", 9.04, -5.99, 0.02], ["Ir", 9.03, -5.98, 3.01], ["Ir", 9.04, -3.0, -6.02], ["Ir", 9.04, -3.0, 0.04], ["Ir", 9.02, -2.99, 3.04], ["Ir", 9.04, 0.02, 0.04], ["Ir", 12.02, -14.98, -3.01], ["Ir", 12.03, -11.98, -6.04], ["Ir", 12.06, -11.96, -3.03], ["Ir", 12.08, -11.96, -0.03], ["Ir", 12.05, -11.98, 3.0], ["Ir", 12.03, -8.98, -6.02], ["Ir", 12.04, -8.97, -3.03], ["Ir", 12.02, -8.99, -0.03], ["Ir", 12.02, -8.99, 2.99], ["Ir", 12.01, -9.0, 5.99], ["Ir", 12.01, -6.0, -9.02], ["Ir", 12.04, -5.98, -6.02], ["Ir", 12.04, -5.99, -3.02], ["Ir", 12.03, -6.0, -0.01], ["Ir", 12.0, -5.99, 2.99], ["Ir", 11.99, -5.98, 6.0], ["Ir", 12.06, -3.0, -6.05], ["Ir", 12.06, -3.01, -3.01], ["Ir", 12.07, -3.01, 0.04], ["Ir", 12.01, -3.02, 3.02], ["Ir", 12.06, 0.0, 0.01], ["Ir", 12.01, -0.03, 3.02], ["Ir", 15.03, -11.94, -3.02], ["Ir", 15.04, -11.97, -0.01], ["Ir", 15.04, -12.0, 2.99], ["Ir", 15.02, -8.97, -6.03], ["Ir", 15.04, -8.96, -3.05], ["Ir", 15.04, -8.97, -0.05], ["Ir", 15.05, -8.98, 6.02], ["Ir", 15.03, -5.99, -6.0], ["Ir", 15.03, -5.99, -3.02], ["Ir", 15.01, -6.0, -0.06], ["Ir", 15.04, -6.0, 3.01], ["Ir", 15.04, -2.99, -5.99], ["Ir", 15.04, -3.01, -3.0], ["Ir", 15.01, -3.01, -0.03], ["Ir", 15.02, -2.99, 3.01], ["Ir", 15.04, -0.03, -0.02]]}, "run_times": ["relaxations with the learned potential PET-MAD, and not DFT, 4 runs (212 atoms): 33 to 40 s each on 4 vCPUs (AMD EPYC).", "PBEsol relaxation, in VASP, 4 runs (212 atoms): 726 to 3,186 s each on 32 vCPUs (AMD EPYC).", "r²SCAN single point with optical matrix elements, in VASP, 6 runs (212 atoms): 1,702 to 3,262 s each on 32 vCPUs (AMD EPYC, Intel Xeon).", "PBEsol single point with optical matrix elements, in VASP, 6 runs (212 atoms): 1,143 to 3,177 s each on 32 vCPUs (AMD EPYC).", "LDA single point with optical matrix elements, in VASP, 6 runs (212 atoms): 776 to 2,497 s each on 32 vCPUs (AMD EPYC, Intel Xeon)."]}